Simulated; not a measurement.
{"material": "amorphous SiO₂/largely crystalline HfO₂ with an oxide layer of 75% Be and 25% Tb", "family": "dipole layers between amorphous silica and largely crystalline hafnia", "design": {"dopant": "Be", "codopant": "Tb", "share": 25}, "added_cations_1e14_per_cm2": {"Be": 5.44, "Tb": 1.81}, "method": "Learned potentials made this structure. NEP89 quenched the two films, and PET-MAD relaxed them, and then, with every mass set to 25 u, melted the middle of the stack at 5000 K, held it at 3200 K for 4.5 ps, cooled it to 1400 K in 9 ps and then to 100 K, and relaxed it. r²SCAN in our DFT code at 500 eV (PAW, Γ point, dipole correction) then relaxed it for up to 12 steps, towards 0.12 eV/Å. Atoms tagged 0 stayed where the potentials put them, and those tagged 2 moved as one body. The undoped stacks' and crystalline oxides' values were calculated beforehand in our DFT code, with the same PAW files. A threshold shift is the vacuum step of a blank, which is the same stack with a layer of HfO₂, less this stack's. The learned potential is poor for open 4f shells, so it melted Y in place of Tb, and only the DFT relaxation tells the two apart. There Tb is trivalent, with its 4f electrons held in the core, so their levels are left out of the gap.", "check_against_measurements": "This method missed its check: for six elements, differences between mean shifts were 0.32 V off, where 0.25 was allowed and predicting no change gives 0.44. That supports a large change's direction, and not its size. The other quantities are unchecked. No measured shift was compared for Be. No measured shift was compared for Tb.", "limits": "There is no silicon channel, gate metal or fixed charge, and the layer was put at the interface by hand. The potentials have no explicit long-range electrostatics. PET-MAD's energies favour large dipoles more than r²SCAN's do, so it probably exaggerates differences between layers. The slab's free faces can set its gap. The melt's height is fixed by an assumed volume for each oxide, which the added thickness mostly repeats.", "note": "This is one small glass. Its step scatters from glass to glass by 0.6 to 1.2 V, depending on the layer, so only the mean of many is a prediction. A state's shares are as our DFT code divides it among the atoms, and another division would give other shares.", "caution": "Some of these results are doubtful; see the notes after them.", "zero_of_the_shifts": "The blank only adds HfO₂ to HfO₂, which should shift nothing, yet its vacuum step lies 0.26 ± 0.05 V from that of the stack with no layer, for an unknown cause. So the zero of these shifts is unsure by about that much, and those from the blank were mostly more negative than the measured ones. This layer's mean shift is negative from the blank and positive from the stack with no layer, so the calculation doesn't show which way it moves a threshold.", "threshold_shift_of_all_cells_V": {"mean": -0.131, "standard_error": 0.073, "cells": 128, "mean_from_the_stack_with_no_layer": 0.133}, "r2SCAN": {"vacuum_step_hafnia_less_silica_eV": -0.982, "slab_gap_eV": 4.275, "highest_filled_state_shares": {"O": 0.95, "Si": 0.02, "Hf": 0.01, "Be": 0.01, "Tb": 0.01}, "lowest_empty_state_shares": {"O": 0.42, "Si": 0.01, "Hf": 0.56, "Be": 0.01, "Tb": 0.0}, "threshold_shift_V": -0.645, "largest_force_left_eV_per_angstrom": 0.075, "dopants": {"Be": {"effective_coordination_number": 3.01, "oxygen_bond_angstrom": 1.575, "share_of_its_oxygens_on_Si": 0.44, "share_of_its_oxygens_on_Hf": 0.62}, "Tb": {"effective_coordination_number": 5.36, "oxygen_bond_angstrom": 2.252, "share_of_its_oxygens_on_Si": 0.31, "share_of_its_oxygens_on_Hf": 0.62}}, "Si_O_Si_bridges": 43, "oxygens_on_one_Si": 10, "O_O_bonds": 0}, "structure_from_the_learned_potentials": {"cell_angstrom": [10.5, 10.5, 28.0], "elements": "O O O Si O Si Si Si O O O O O O Si O Si Si O O O O O O Si O Si O O Si Si Si O Si O O O Si Si O O O O O O O O Si O O O Si O Si O O O O O O Si O Si O Si O Si O Si O Si O O O O O O O Hf O O O O O O Hf Hf Hf O Hf O Hf O O Hf O O O O O O O O O O Hf O O Hf O O O O Hf O Hf Hf O O O O Hf O Hf O O Hf O O O Hf Hf O O Hf Hf Hf Hf O Hf Hf O O Hf O O Be Be Tb O Tb O O O O Be Be Be O Be O", "tags": "10100011111111100111100011000101010111110011101110101110000000100111000011211211212212221111122212121121122211221111222221211221111121222221222111111111111111111", "positions_angstrom": [[5.875, 7.647, 11.49], [4.009, 0.845, 5.81], [2.709, 2.955, 10.201], [4.506, 9.771, 5.925], [3.148, 3.468, 6.277], [2.521, 4.906, 6.874], [2.96, 5.829, 9.631], [9.149, 2.971, 9.3], [4.757, 9.752, 12.286], [9.701, 5.258, 13.812], [6.419, 3.892, 14.752], [9.966, 10.341, 12.55], [1.625, 5.19, 10.303], [0.6, 7.332, 14.567], [6.616, 3.892, 10.799], [4.399, 2.02, 8.17], [7.486, 9.611, 6.116], [4.184, 2.425, 9.738], [4.298, 5.79, 10.547], [4.408, 1.27, 10.84], [7.448, 9.607, 12.287], [7.993, 0.663, 5.975], [10.472, 0.589, 6.359], [8.596, 8.468, 5.702], [6.087, 9.268, 11.446], [9.336, 7.705, 12.554], [9.773, 7.464, 6.258], [3.448, 8.718, 5.214], [9.188, 4.302, 8.387], [3.523, 0.1, 11.501], [3.411, 1.947, 6.872], [9.686, 6.932, 13.962], [0.634, 7.739, 5.368], [1.315, 3.636, 10.716], [2.069, 1.305, 7.531], [2.927, 9.738, 10.251], [2.589, 7.769, 11.962], [9.024, 9.154, 11.885], [0.074, 3.828, 13.712], [7.996, 3.096, 10.434], [2.666, 6.396, 6.166], [0.243, 10.16, 8.755], [8.883, 9.005, 10.23], [6.869, 5.47, 10.426], [0.795, 3.63, 12.25], [9.349, 5.873, 6.185], [6.007, 9.758, 9.91], [2.228, 8.292, 10.518], [0.633, 8.181, 10.347], [8.902, 1.745, 8.253], [5.422, 3.433, 9.839], [9.834, 4.478, 6.899], [2.739, 7.377, 9.279], [5.243, 4.138, 13.622], [0.128, 2.855, 9.935], [1.863, 9.152, 7.054], [10.144, 7.732, 7.835], [6.03, 9.548, 5.343], [9.42, 3.087, 6.093], [0.948, 4.583, 7.048], [9.185, 1.55, 6.653], [3.348, 5.159, 8.231], [5.696, 6.565, 10.267], [7.209, 9.273, 7.679], [2.166, 7.961, 5.939], [6.112, 3.617, 12.301], [10.152, 8.719, 9.198], [8.524, 7.576, 14.978], [1.078, 0.036, 7.415], [4.611, 9.432, 7.522], [5.838, 8.989, 8.477], [5.655, 7.423, 8.866], [8.622, 0.442, 15.094], [6.011, 2.581, 17.086], [1.857, 4.34, 22.734], [5.612, 9.65, 17.088], [6.329, 7.799, 19.109], [4.296, 0.831, 22.784], [10.03, 4.492, 17.485], [8.495, 4.252, 18.858], [1.892, 2.593, 20.777], [4.851, 5.67, 13.507], [1.856, 0.84, 22.73], [7.109, 7.834, 22.735], [0.766, 0.797, 19.128], [5.734, 4.334, 21.261], [0.485, 4.336, 21.258], [8.402, 6.083, 22.358], [0.69, 4.563, 19.108], [7.342, 2.517, 18.636], [3.508, 5.83, 17.159], [2.079, 6.15, 18.6], [3.948, 3.272, 14.044], [4.299, 4.333, 22.785], [5.733, 0.832, 21.262], [9.546, 0.836, 22.786], [0.708, 0.514, 14.564], [1.894, 9.584, 20.776], [1.071, 9.804, 16.851], [9.549, 4.335, 22.784], [3.246, 0.758, 18.26], [0.879, 7.824, 19.136], [9.865, 2.587, 20.968], [8.622, 2.87, 16.768], [0.95, 5.974, 16.902], [8.4, 9.582, 22.36], [9.87, 9.588, 20.971], [4.617, 2.582, 20.971], [6.969, 9.716, 18.669], [3.25, 4.124, 18.907], [7.144, 6.085, 20.775], [9.868, 6.085, 20.965], [3.244, 0.033, 15.476], [4.665, 4.25, 17.477], [5.929, 5.976, 17.103], [7.048, 9.477, 15.381], [8.399, 2.584, 22.361], [4.618, 9.582, 20.968], [7.145, 9.579, 20.778], [7.108, 4.337, 22.731], [1.858, 7.833, 22.728], [4.487, 0.962, 16.555], [1.895, 6.081, 20.772], [7.531, 2.375, 15.187], [3.332, 8.087, 18.281], [4.619, 6.082, 20.968], [0.483, 0.838, 21.261], [5.956, 0.895, 19.181], [0.637, 2.723, 17.3], [5.963, 4.286, 19.108], [1.945, 9.542, 18.634], [2.12, 2.447, 18.592], [9.55, 7.833, 22.781], [8.788, 6.289, 17.4], [0.486, 7.834, 21.256], [5.737, 7.832, 21.261], [3.15, 6.082, 22.357], [3.148, 2.584, 22.36], [4.298, 7.832, 22.785], [7.221, 5.952, 18.647], [3.15, 9.581, 22.359], [7.142, 2.583, 20.778], [7.106, 0.833, 22.731], [4.535, 7.56, 16.706], [5.624, 8.181, 14.987], [2.329, 0.399, 12.485], [2.749, 3.291, 14.992], [1.737, 10.327, 15.515], [10.013, 0.846, 17.018], [1.27, 3.752, 14.791], [4.072, 7.582, 13.437], [6.137, 0.819, 15.164], [3.364, 2.836, 16.563], [8.366, 0.747, 18.446], [8.092, 8.906, 17.062], [1.55, 6.868, 15.632], [8.659, 7.525, 16.51], [9.742, 0.879, 14.05], [9.425, 2.592, 13.979], [0.992, 0.127, 13.067], [3.012, 7.486, 15.409]]}, "structure_after_r2SCAN": {"cell_angstrom": [10.5, 10.5, 28.0], "elements": "O O O Si O Si Si Si O O O O O O Si O Si Si O O O O O O Si O Si O O Si Si Si O Si O O O Si Si O O O O O O O O Si O O O Si O Si O O O O O O Si O Si O Si O Si O Si O Si O O O O O O O Hf O O O O O O Hf Hf Hf O Hf O Hf O O Hf O O O O O O O O O O Hf O O Hf O O O O Hf O Hf Hf O O O O Hf O Hf O O Hf O O O Hf Hf O O Hf Hf Hf Hf O Hf Hf O O Hf O O Be Be Tb O Tb O O O O Be Be Be O Be O", "tags": "10100011111111100111100011000101010111110011101110101110000000100111000011211211212212221111122212121121122211221111222221211221111121222221222111111111111111111", "positions_angstrom": [[5.984, 7.624, 11.46], [4.009, 0.845, 5.81], [2.8, 2.951, 10.144], [4.506, 9.771, 5.925], [3.148, 3.468, 6.277], [2.521, 4.906, 6.874], [2.997, 5.843, 9.628], [9.211, 2.964, 9.286], [4.884, 9.746, 12.24], [9.881, 5.148, 13.643], [6.296, 3.717, 14.847], [10.107, 10.262, 12.444], [1.675, 5.185, 10.3], [0.842, 7.177, 14.418], [6.721, 3.877, 10.794], [4.399, 2.02, 8.17], [7.486, 9.611, 6.116], [4.276, 2.432, 9.727], [4.338, 5.807, 10.547], [4.541, 1.284, 10.816], [7.592, 9.496, 12.3], [7.993, 0.663, 5.975], [10.472, 0.589, 6.359], [8.596, 8.468, 5.702], [6.215, 9.24, 11.432], [9.559, 7.605, 12.396], [9.773, 7.464, 6.258], [3.448, 8.718, 5.214], [9.188, 4.302, 8.387], [3.666, 0.088, 11.432], [3.411, 1.947, 6.872], [9.928, 6.811, 13.787], [0.634, 7.739, 5.368], [1.414, 3.61, 10.652], [2.069, 1.305, 7.531], [3.089, 9.737, 10.158], [2.654, 7.834, 11.906], [9.162, 9.063, 11.815], [0.234, 3.718, 13.609], [8.095, 3.078, 10.449], [2.666, 6.396, 6.166], [0.243, 10.16, 8.755], [8.905, 8.934, 10.183], [6.93, 5.457, 10.407], [1.008, 3.51, 12.2], [9.349, 5.873, 6.185], [6.095, 9.748, 9.907], [2.311, 8.337, 10.456], [0.713, 8.247, 10.309], [8.902, 1.745, 8.253], [5.511, 3.442, 9.838], [9.834, 4.478, 6.899], [2.773, 7.377, 9.236], [5.303, 4.054, 13.554], [0.21, 2.861, 9.869], [1.863, 9.152, 7.054], [10.144, 7.732, 7.835], [6.03, 9.548, 5.343], [9.42, 3.087, 6.093], [0.948, 4.583, 7.048], [9.185, 1.55, 6.653], [3.348, 5.159, 8.231], [5.752, 6.546, 10.246], [7.209, 9.273, 7.679], [2.166, 7.961, 5.939], [6.313, 3.563, 12.324], [10.184, 8.709, 9.173], [8.763, 7.458, 14.768], [1.078, 0.036, 7.415], [4.611, 9.432, 7.522], [5.838, 8.989, 8.477], [5.655, 7.423, 8.866], [8.848, 0.375, 14.956], [6.485, 2.247, 16.856], [2.456, 4.143, 22.478], [6.065, 9.534, 16.817], [6.873, 7.615, 18.864], [4.895, 0.634, 22.528], [10.538, 4.293, 17.219], [9.056, 4.084, 18.623], [2.491, 2.396, 20.521], [5.013, 5.606, 13.456], [2.455, 0.642, 22.474], [7.707, 7.637, 22.479], [1.315, 0.584, 18.89], [6.332, 4.137, 21.005], [1.084, 4.139, 21.002], [9.0, 5.886, 22.102], [1.266, 4.339, 18.836], [7.867, 2.337, 18.402], [3.985, 5.588, 16.803], [2.623, 5.929, 18.335], [3.943, 3.224, 13.738], [4.897, 4.136, 22.529], [6.332, 0.635, 21.006], [10.145, 0.638, 22.53], [0.908, 0.351, 14.453], [2.493, 9.387, 20.52], [1.496, 9.561, 16.63], [10.148, 4.138, 22.528], [3.734, 0.548, 17.961], [1.428, 7.613, 18.894], [10.464, 2.39, 20.712], [9.0, 2.74, 16.512], [1.412, 5.818, 16.701], [8.999, 9.385, 22.104], [10.469, 9.391, 20.715], [5.216, 2.385, 20.715], [7.449, 9.549, 18.418], [3.826, 3.907, 18.578], [7.742, 5.888, 20.519], [10.467, 5.888, 20.709], [3.552, -0.178, 15.14], [5.226, 4.053, 17.102], [6.416, 5.83, 16.869], [7.374, 9.327, 15.135], [8.998, 2.387, 22.105], [5.217, 9.384, 20.712], [7.743, 9.382, 20.521], [7.707, 4.14, 22.475], [2.457, 7.636, 22.472], [4.813, 0.762, 16.194], [2.493, 5.884, 20.516], [7.706, 2.249, 15.041], [3.864, 7.865, 18.069], [5.217, 5.885, 20.712], [1.081, 0.641, 21.005], [6.481, 0.719, 18.958], [1.073, 2.493, 17.106], [6.513, 4.081, 18.788], [2.448, 9.342, 18.386], [2.623, 2.269, 18.331], [10.149, 7.636, 22.525], [9.261, 6.131, 17.11], [1.084, 7.637, 21.0], [6.335, 7.635, 21.005], [3.748, 5.885, 22.101], [3.747, 2.387, 22.104], [4.897, 7.635, 22.529], [7.745, 5.767, 18.389], [3.748, 9.384, 22.103], [7.741, 2.386, 20.522], [7.704, 0.636, 22.475], [4.96, 7.344, 16.454], [5.921, 8.057, 14.734], [2.438, 0.406, 12.355], [2.904, 3.166, 14.85], [2.058, 10.106, 15.28], [10.434, 0.636, 16.759], [1.372, 3.65, 14.761], [4.221, 7.538, 13.31], [6.39, 0.666, 14.785], [3.745, 2.635, 16.263], [8.871, 0.571, 18.255], [8.546, 8.791, 16.81], [1.851, 6.777, 15.478], [9.048, 7.403, 16.285], [9.927, 0.802, 13.903], [9.601, 2.484, 13.789], [1.14, 0.024, 12.935], [3.285, 7.418, 15.301]]}, "notes_on_the_results": {"known_limit": "Where our DFT code holds a lanthanide's 4f shell in the core, it uses pslibrary's PAW files with an added f projector. That projector was set by agreement with VASP, so a repeat in VASP isn't wholly independent. "}, "run_times": ["melt and quench of 2 cells with the learned potential PET-MAD, 64 runs (161 atoms): 2,638 to 6,477 s each on 4 vCPUs (AMD EPYC, Intel Xeon).", "r²SCAN relaxation in our DFT code, 128 runs (161 atoms): 132 to 972 s each on 16 vCPUs (AMD EPYC, Intel Xeon).", "HSE06 single point in our DFT code, 4 runs (161 atoms): 801 to 875 s each on 16 vCPUs (AMD EPYC, Intel Xeon)."]}